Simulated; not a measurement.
{"formula": "YPt2Al2", "space_group": "I4/mmm", "property": "optical response and colour of a metal", "method": {"name": "r²SCAN", "program": "dft", "known_error": "In our tests on 21 metals, its reflectance near 633 nm missed the measured one by 4 percentage points in the median, but by 19 to 28 in copper, TiN and AuAl₂, and in an earlier test by 38 in VN."}, "notes": ["The spectrum is that of independent particles, without local fields or spin–orbit coupling. The free electrons' damping isn't calculated, but taken as 0.1 eV. The transitions between bands are smeared by 0.1 eV, and their lifetimes, which would smooth peaks and dips, are left out.", "A reflectance is a flat surface's at normal incidence, and the colour is that of its mirror reflection in daylight. They and ε are means over polarisations. The film is free-standing and has that mean ε, and the sunlight is AM1.5G. The sphere is far smaller than the wavelength, and a value for a range is a mean over photon energy. The dip is the lowest clear local minimum from 390 to 750 nm, and its place is only rough.", "The lowest plasmon is taken as the first energy at which ε₁ rises through zero with an ε₂ under 2, or under 5 if that zero is sharp. The strongest peak of energy loss can lie far higher. Over 8 eV ε₁ often grazes zero, so the plasmon can be many eV wide, and another zero could have counted. Its energy hasn't been tested against measurement."], "values": {"unscreened_plasma_energy_of_free_electrons_eV": 6.27, "least_unscreened_plasma_energy_over_polarisations_eV": 5.17, "polarisation_of_plasmon_and_onset": "across c", "lowest_plasmon_eV": 16.19, "interband_onset_eV": null, "reflectance_percent": {"450 nm": 44, "550 nm": 65, "633 nm": 72, "650 nm": 72}, "permittivity_at_633_nm": {"ε1": -12, "ε2": 11}, "dip_in_reflectance": {"wavelength_nm": 400, "reflectance_percent": 32}, "interband_ε2": {"0.5 eV": 57, "0.75 eV": 51, "1 eV": 29, "1.25 eV": 25, "1.5 eV": 21, "2 eV": 9.8, "3 eV": 5.9, "5 eV": 6.2}, "plasmonic_quality_−ε1/ε2_at_633_nm": 1.1, "colour_CIELAB": {"L*": 85, "a*": -2, "b*": 20, "C*": 20}, "sunlight_absorbed_by_an_opaque_piece_percent": 30, "daylight_through_a_10_nm_film_percent": 41, "width_of_hyperbolic_range_eV": 0.0, "absorption_of_a_small_sphere_in_water_um2_per_um3": {"400 to 700 nm": 30, "700 to 1350 nm": 3.7}, "mean_interband_ε2_from_800_to_2500_nm": 36}, "structure": {"cell": {"a": 4.014, "c": 11.451}, "sites": [["Y", "2a", 0, 0, 0], ["Pt", "4e", 0, 0, 0.3817], ["Al", "4d", 0, 0.5, 0.25]], "relaxed_in": "r²SCAN", "starting_structure": "a calculated one from the Open Quantum Materials Database"}, "ground_state": {"method": "r²SCAN", "program": "dft", "energy_above_hull_meV_per_atom": 4, "magnetic_order": "none"}, "notes_on_the_results": {"notes": ["The free electrons' plasma energy is 6.27 eV (6.8 across c and 5.2 along c). The plasmon is given for light polarised across c, where the crystal conducts best. That polarisation's ε₁ first rises through zero at 3.00 eV, but with an ε₂ of 5.8 that is too damped to count as a plasmon. The lowest zero that is sharp, or has little loss, is the plasmon at 16.19 eV.", "Up to 8 eV, the mean ε₂ of the transitions between bands has local peaks of 57 at 0.6 eV, 9.1 at 3.8 eV and 7.0 at 5.4 eV. For light polarised across c, the ε₂ of the transitions between bands is already over 1 at 0.3 eV, the lowest energy that is looked at, so no onset is given. A clear window, in which it stays under 1 just above the plasmon, is looked for only where the plasmon lies under 5 eV.", "At 633 nm, depending on the polarisation, it reflects 70% across c and 76% along c, a contrast of 6 points.", "Between 0.5 and 5 eV, a small sphere of it in water absorbs with its most prominent peak at 2.73 eV, where its cross-section for each volume is 48 μm² per μm³ and ε is −2.7 + 5.4i for the polarisation that absorbs most. The sphere's plasmon needs ε₁ near −3.5 and a small ε₂.", "From 4.53 eV to 5.57 eV, ε₁ is negative for one polarisation and positive for another, and that is the widest of several such stretches. But to count as hyperbolic it has to be larger in size than ε₂ in both, and no such range is 0.05 eV wide. Within that stretch it comes nearest at 4.80 eV, where ε is 1.2 + 5.5i across c and −1.4 + 6.4i along c."]}, "run_times": {"this_property": ["r²SCAN single point with independent-particle optics (5 atoms, 800 k-points, 43 empty bands, k·p interpolation between the k-points): 4.2 min on 4 vCPUs (AMD EPYC)."]}}